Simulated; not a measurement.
{"series": "Guests making the same hops into vacancies of amorphous W₂N, in which only the guest changes", "guest": "Zr", "host": "amorphous W₂N", "what": "One Zr atom on a site of W, hopping into a vacancy of that site's element beside it. A real glass needn't diffuse by vacancies, which can close up, above all when it's warm.", "method": "Plane-wave PAW DFT in our DFT code, in neutral cells at the host's own lattice, with a Gaussian smearing of 0.1 eV and no vibrational terms. r²SCAN relaxed the atoms to about 0.025 eV/Å, and ran climbing-image elastic bands to 0.06, at the one k-point (¼, ¼, ¼) and without the program's default test that a top has only one unstable direction. Its energies are single points with a search for lower electronic states, on a shifted 2×2×2 mesh, with a smooth cutoff centred on 510 eV, and are extrapolated to no smearing. PBEsol and RPBE have the same structures, scaled to the host's volume in that functional, with no relaxation or search of their own, so a very low barrier can come out negative. They start from r²SCAN's state, or for a foreign guest from V to Ni afresh, with a moment on it.", "search": "The learned potential PET-MAD-S 1.6 tried 24 random vacancies, each with up to three of its nearest like atoms. 23 stayed open at both ends of a hop with a barrier, and each took its easiest such hop. r²SCAN ran 12 of them for the host's own atom, and these are among those that it confirmed. So they aren't a fair sample of all its sites, and probably favour that atom over a guest. A guest starts from that atom's band. The potential also relaxed three bowed paths for it, and r²SCAN ran the lowest that went another way, if that was about as low. Other neighbours' hops, and the vacancy's way back round the guest, weren't tried.", "definitions": "The substitution energy is that of exchanging a host atom for the guest, with both elements as reservoirs. It and the binding count from any lower state to which the host relaxed once its atom was put back (host_settled_by_eV). A vacancy's formation energy is against its own element too. The binding is positive where the guest makes the vacancy cheaper to form. The barrier is the path's top over its start. The activation over the host's own atom is the guest's barrier, less that atom's on the same hop and less the binding. An element's reference is its crystal, relaxed in each functional: hexagonal close-packed Zr; body-centred cubic W. A rate is (kT/h) exp(−barrier/kT), with that prefactor assumed, for a guest that is already at the start. It ignores the hop back, and so is no rate of diffusion. Neighbours lie within 0.45 Å of the sum of the two covalent radii. Charges and volumes are Bader's, and are null where the program warned of unstable basins at or beside the guest, and for Be, whose charges proved erratic. Moments are Hirshfeld's, and in a host that is otherwise no magnet a small one on the cell alone may be an artefact. atoms_near lists those within 3.6 Å of the guest, by their x, y and z from it in Å. band is at the one k-point, and gives each image's distance of the guest from its start in Å, and its energy in eV. Of the other bands, an unfinished one was usually stopped as too high, so its top is no saddle, and one to no well ends under 0.05 eV below its top. band's_warnings are the program's own codes. estimated_change_at_a_relaxed_volume_eV comes from the pressures and the bulk modulus, and isn't included in any value.", "lab_check": "This sort of host hasn't been checked. In metallic glasses, changes between guests in the main method's mean activation over the host's own atom missed those in measured activation energies of diffusion by 105% of their size.", "known_errors": "Sites differ, and one guest's barriers in one host scatter by a median 60% of their mean. A missed path leaves a barrier too high. Twice as many bowed paths from another seed moved 48 barriers by a mean of 0.000 eV (0.0% of their mean size). Going from the one k-point to the mesh moved 1309 barriers of voids and vacancies by a mean of 0.05 eV (5% of their mean size), and a 3×3×3 mesh then moved 16 voids' barriers by a mean of 0.02 eV (1% of their mean size). VASP's r²SCAN, on the same structures, differed from 23 barriers by a mean of 0.005 eV (0.5% of their mean size). The test of a top's order left 13 voids' barriers unchanged, 12 of them in metallic glasses. Three more, in trial cells of nitrides, gave no comparison, as the repeat found a lower start. No larger cell was tried.", "the_host": {"cells": "3 periodic cells with no surface, chosen from four or five for a low energy and no strong Bragg peak, though so small a cell can be partly ordered or demixed. Learned potentials quenched them from the melt (PET-MAD-S 1.6 at about 300 K/ps), with springs to keep hot anions from pairing. The learned PET-MAD-S 1.6 annealed each briefly and kept whichever of 520 or more local disturbances, swaps of unlike atoms among them, lowered it, and r²SCAN relaxed it to about zero stress. Such a glass can still settle further, and a deposited film can be more porous, less pure or crystalline.", "atoms_in_a_cell": {"N": 36, "W": 72}, "in_r²SCAN_without_spin": {"density_g_cm3": 16.05, "one_cell's_rough_bulk_modulus_GPa": 280, "states_at_the_Fermi_level_per_eV_and_atom": 0.44, "mean_Bader_charges_e": {"N": -1.51, "W": 0.76}}}, "over_the_hops": {"on_W_sites": {"substitution_energy_eV": {"count": 4, "mean": {"r²SCAN": -0.63, "PBEsol": -0.61, "RPBE": -0.57}, "r²SCAN's_range": [-1.6, -0.11], "r²SCAN's_standard_error": 0.33, "methods'_agreement_beyond_0.05_eV": {"on_each_member's_sign": {"agree": 4, "disagree": 0}, "on_each_pair's_order": {"agree": 6, "disagree": 0}}}, "binding_to_the_vacancy_eV": {"count": 3, "mean": {"r²SCAN": 0.56, "PBEsol": 0.46, "RPBE": 0.56}, "r²SCAN's_range": [0.35, 0.99], "r²SCAN's_standard_error": 0.21, "methods'_agreement_beyond_0.05_eV": {"on_each_member's_sign": {"agree": 2, "disagree": 0, "too_close_to_tell": 1}, "on_each_pair's_order": {"agree": 2, "disagree": 1}}}, "barrier_eV": {"count": 4, "mean": {"r²SCAN": 0.67, "PBEsol": 0.67, "RPBE": 0.7}, "r²SCAN's_range": [0.27, 1.27], "methods'_agreement_beyond_0.05_eV": {"on_each_member's_sign": {"agree": 4, "disagree": 0}, "on_each_pair's_order": {"agree": 5, "disagree": 0, "too_close_to_tell": 1}}}, "activation_over_the_host's_own_atom_eV": {"count": 3, "mean": {"r²SCAN": -1.7, "PBEsol": -1.58, "RPBE": -1.57}, "r²SCAN's_range": [-1.98, -1.3], "r²SCAN's_standard_error": 0.2, "methods'_agreement_beyond_0.05_eV": {"on_each_member's_sign": {"agree": 3, "disagree": 0}, "on_each_pair's_order": {"agree": 2, "disagree": 0, "too_close_to_tell": 1}}}}}, "hops": [{"hop": 1, "cell": 1, "between_sites_of": "W", "doubts": ["Some of these results are doubtful; see the notes after them."], "barrier_eV": {"r²SCAN": 0.28, "PBEsol": 0.29, "RPBE": 0.33}, "end_over_start_eV": {"r²SCAN": 0.25, "PBEsol": 0.3, "RPBE": 0.31}, "substitution_energy_eV": {"r²SCAN": -0.53, "PBEsol": -0.45, "RPBE": -0.46}, "binding_to_the_vacancy_eV": {"r²SCAN": 0.99, "PBEsol": 1.01, "RPBE": 0.89}, "activation_over_the_host's_own_atom_eV": {"r²SCAN": -1.98, "PBEsol": -1.87, "RPBE": -1.79}, "barrier_of_the_host's_own_atom_eV": {"r²SCAN": 1.27, "PBEsol": 1.15, "RPBE": 1.23}, "vacancy's_formation_energy_with_no_guest_eV": {"r²SCAN": 0.19, "PBEsol": 0.34, "RPBE": 0.08}, "log10_of_the_hop's_rate_per_s": {"100 °C": {"r²SCAN": 9.1, "PBEsol": 9.0, "RPBE": 8.4, "spread": 0.7}, "400 °C": {"r²SCAN": 11.0, "PBEsol": 11.0, "RPBE": 10.7, "spread": 0.3}}, "in_r²SCAN": {"with_no_vacancy": {"distance_from_the_site_Å": 0.0, "neighbours": {"N": {"count": 2, "shortest_Å": 2.21, "mean_Å": 2.25}, "W": {"count": 13, "shortest_Å": 2.65, "mean_Å": 3.05}}, "charge_e": 1.39, "volume_Å³": 12.3, "moment_μB": 0.0}, "at_the_start": {"neighbours": {"N": {"count": 3, "shortest_Å": 2.24, "mean_Å": 2.38}, "W": {"count": 13, "shortest_Å": 2.72, "mean_Å": 3.21}}, "volume_Å³": 13.8, "moment_μB": 0.0, "atoms_near": "N -0.10 1.46 1.69; N -0.15 -0.08 -2.38; N -1.10 -0.93 2.07; W -1.61 1.48 -1.62; W 0.85 -0.22 2.61; W 1.41 -1.38 -1.98; W -2.19 0.83 1.84; W 2.05 -2.14 0.92; W 2.92 1.01 -0.82; W -1.69 -1.51 -2.27; W 1.71 2.45 1.26; W -0.96 3.15 0.70; W 1.02 2.99 -1.22; W 0.11 -3.28 -0.83; N -1.91 -2.91 -0.90"}, "at_the_top": {"neighbours": {"N": {"count": 4, "shortest_Å": 2.27, "mean_Å": 2.48}, "W": {"count": 11, "shortest_Å": 2.74, "mean_Å": 3.17}}, "volume_Å³": 14.0, "moment_μB": 0.0, "atoms_near": "N -0.74 -0.52 2.08; N 0.07 0.25 -2.37; N 0.20 1.86 1.55; W 1.22 0.23 2.45; N -1.47 -2.29 -0.76; W -1.29 1.87 -1.71; W 1.77 -0.95 -2.02; W -1.84 1.30 1.75; W 2.39 -1.69 0.87; W -1.39 -1.24 -2.42; W 0.46 -2.98 -0.90; W 0.14 -2.52 2.36; W 3.13 1.23 -0.81"}, "moving_most_across_the_top": "the guest", "at_the_end": {"neighbours": {"N": {"count": 4, "shortest_Å": 2.18, "mean_Å": 2.41}, "W": {"count": 8, "shortest_Å": 2.86, "mean_Å": 2.98}}, "charge_e": 1.63, "volume_Å³": 13.9, "moment_μB": 0.0}, "jump_Å": 1.05, "neighbours_left_behind": 5, "other_atoms_that_moved_over_1_Å": [], "band": [[0.0, 0.0], [0.1, 0.02], [0.4, 0.12], [0.5], [0.7, 0.11], [0.9, 0.07], [1.1, 0.06]], "moved_with_spin": false, "rise_in_the_cell's_pressure_from_start_to_top_GPa": -0.32, "estimated_change_at_a_relaxed_volume_eV": {"barrier": -0.02}}, "notes_on_the_results": {"doubts": ["The end lies under 0.05 eV below the top, on the band or in the single points, so the guest may fall straight back."]}}, {"hop": 2, "cell": 1, "between_sites_of": "W", "barrier_eV": {"r²SCAN": 0.84, "PBEsol": 0.85, "RPBE": 0.82}, "end_over_start_eV": {"r²SCAN": 0.51, "PBEsol": 0.47, "RPBE": 0.5}, "substitution_energy_eV": {"r²SCAN": -0.29, "PBEsol": -0.35, "RPBE": -0.28}, "binding_to_the_vacancy_eV": {"r²SCAN": 0.36, "PBEsol": 0.35, "RPBE": 0.33}, "activation_over_the_host's_own_atom_eV": {"r²SCAN": -1.3, "PBEsol": -1.11, "RPBE": -1.13}, "barrier_of_the_host's_own_atom_eV": {"r²SCAN": 1.78, "PBEsol": 1.6, "RPBE": 1.62}, "vacancy's_formation_energy_with_no_guest_eV": {"r²SCAN": 1.09, "PBEsol": 1.42, "RPBE": 1.06}, "log10_of_the_hop's_rate_per_s": {"100 °C": {"r²SCAN": 1.5, "PBEsol": 1.4, "RPBE": 1.9, "spread": 0.5}, "400 °C": {"r²SCAN": 6.9, "PBEsol": 6.8, "RPBE": 7.0, "spread": 0.2}}, "in_r²SCAN": {"with_no_vacancy": {"distance_from_the_site_Å": 0.2, "neighbours": {"N": {"count": 1, "shortest_Å": 2.52, "mean_Å": 2.52}, "W": {"count": 13, "shortest_Å": 2.63, "mean_Å": 3.02}}, "charge_e": 1.33, "volume_Å³": 12.8, "moment_μB": 0.0}, "at_the_start": {"neighbours": {"N": {"count": 1, "shortest_Å": 2.6, "mean_Å": 2.6}, "W": {"count": 12, "shortest_Å": 2.63, "mean_Å": 3.06}}, "charge_e": 1.35, "volume_Å³": 14.0, "moment_μB": 0.0, "atoms_near": "N 1.47 1.90 -1.00; W -1.78 1.38 1.36; W 2.00 -1.47 -0.94; W 0.50 1.05 -2.64; W 2.40 0.10 1.77; W -2.13 -1.66 1.37; W 0.06 3.08 -0.16; W 0.74 -2.55 1.65; W -0.33 -3.03 -0.77; W -0.45 -0.40 3.12; W 0.65 2.11 2.30; W -0.88 -1.13 -2.89"}, "at_the_top": {"neighbours": {"N": {"count": 1, "shortest_Å": 2.89, "mean_Å": 2.89}, "W": {"count": 13, "shortest_Å": 2.58, "mean_Å": 3.17}}, "charge_e": 1.32, "volume_Å³": 14.4, "moment_μB": 0.0, "atoms_near": "W -0.48 1.28 2.19; W 0.43 -1.15 -2.33; W 2.13 0.98 -1.51; N -2.82 -0.03 -0.67; W -1.04 -1.78 2.07; W -1.91 -2.29 -0.47; N -1.52 2.41 -1.37; W 0.80 -3.09 -0.16; W -2.95 0.38 1.31; W 1.39 2.87 0.61; W 3.00 -1.31 -0.29; W -2.28 -0.59 -2.45; W -1.67 3.05 0.56"}, "moving_most_across_the_top": "the guest", "at_the_end": {"neighbours": {"N": {"count": 2, "shortest_Å": 2.26, "mean_Å": 2.29}, "W": {"count": 12, "shortest_Å": 2.7, "mean_Å": 3.04}}, "charge_e": 1.51, "volume_Å³": 13.0, "moment_μB": 0.0}, "jump_Å": 2.3, "neighbours_left_behind": 8, "other_atoms_that_moved_over_1_Å": [], "band": [[0.0, 0.0], [0.1, 0.09], [0.4, 0.15], [0.9, 0.5], [1.4], [1.9, 0.58], [2.3, 0.38]], "moved_with_spin": false, "rise_in_the_cell's_pressure_from_start_to_top_GPa": -0.01, "estimated_change_at_a_relaxed_volume_eV": {"barrier": 0.0}}}, {"hop": 3, "cell": 2, "between_sites_of": "W", "doubts": ["Some of these results are doubtful; see the notes after them."], "barrier_eV": {"r²SCAN": 1.27, "PBEsol": 1.04, "RPBE": 1.31}, "end_over_start_eV": {"r²SCAN": 0.35, "RPBE": 0.65}, "substitution_energy_eV": {"r²SCAN": -1.6, "PBEsol": -1.5, "RPBE": -1.45}, "binding_to_the_vacancy_eV": {"r²SCAN": 0.35, "PBEsol": 0.02, "RPBE": 0.44}, "activation_over_the_host's_own_atom_eV": {"r²SCAN": -1.82, "PBEsol": -1.77, "RPBE": -1.8}, "barrier_of_the_host's_own_atom_eV": {"r²SCAN": 2.74, "PBEsol": 2.79, "RPBE": 2.66}, "vacancy's_formation_energy_with_no_guest_eV": {"PBEsol": 0.62, "RPBE": 0.01}, "log10_of_the_hop's_rate_per_s": {"100 °C": {"r²SCAN": -4.3, "PBEsol": -1.1, "RPBE": -4.8, "spread": 3.7}, "400 °C": {"r²SCAN": 3.6, "PBEsol": 5.4, "RPBE": 3.4, "spread": 2.0}}, "in_r²SCAN": {"with_no_vacancy": {"distance_from_the_site_Å": 0.1, "neighbours": {"N": {"count": 2, "shortest_Å": 2.17, "mean_Å": 2.23}, "W": {"count": 12, "shortest_Å": 2.9, "mean_Å": 3.05}}, "volume_Å³": 12.7, "moment_μB": 0.0}, "at_the_start": {"neighbours": {"N": {"count": 3, "shortest_Å": 2.23, "mean_Å": 2.28}, "W": {"count": 12, "shortest_Å": 2.91, "mean_Å": 3.17}}, "charge_e": 1.71, "volume_Å³": 12.9, "moment_μB": 0.0, "atoms_near": "N -0.62 0.68 -2.03; N 0.34 -1.08 1.95; N -1.58 -1.71 0.30; W -2.16 1.11 1.59; W 2.23 -1.41 1.24; W 0.13 -1.05 -2.72; W -1.17 2.50 -1.32; W 2.78 -0.41 -1.25; W 0.08 2.86 1.13; W 0.52 0.74 2.94; W -1.56 -1.52 2.21; W 2.52 1.49 1.25; N 2.14 -2.34 -0.49; W -1.07 -2.98 -0.99; N -2.76 1.91 -0.18"}, "at_the_top": {"neighbours": {"N": {"count": 4, "shortest_Å": 2.21, "mean_Å": 2.34}, "W": {"count": 9, "shortest_Å": 2.73, "mean_Å": 3.15}}, "charge_e": 1.75, "volume_Å³": 13.3, "moment_μB": 0.0}, "moving_most_across_the_top": "the guest", "at_the_end": {"neighbours": {"N": {"count": 5, "shortest_Å": 2.17, "mean_Å": 2.22}, "W": {"count": 9, "shortest_Å": 2.93, "mean_Å": 3.1}}, "charge_e": 2.0, "volume_Å³": 11.9, "moment_μB": 0.0}, "jump_Å": 2.55, "neighbours_left_behind": 8, "other_atoms_that_moved_over_1_Å": ["N 1.1"], "band": [[0.0, 0.0], [0.0, 0.06], [0.1, 0.43], [0.3, 0.76], [1.0, 1.38], [1.4, 1.28], [1.8, 1.22], [2.0, 1.07], [2.5, 0.33], [2.5, 0.22], [2.5, 0.32]], "band's_warnings": ["neb_end_point"], "moved_with_spin": false, "rise_in_the_cell's_pressure_from_start_to_top_GPa": -1.11, "estimated_change_at_a_relaxed_volume_eV": {"barrier": 0.05}}, "notes_on_the_results": {"doubts": ["At the start, a host atom lies over 1 Å from its place in the hop of the host's own atom."]}}, {"hop": 4, "cell": 3, "between_sites_of": "W", "no_binding": "Beside the vacancy the guest led to an arrangement that is lower for the host's own atom too, and that gain would count as binding.", "doubts": ["Some of these results are doubtful; see the notes after them."], "barrier_eV": {"r²SCAN": 0.27, "PBEsol": 0.48, "RPBE": 0.34}, "end_over_start_eV": {"PBEsol": -0.01, "RPBE": -0.05}, "substitution_energy_eV": {"r²SCAN": -0.11, "PBEsol": -0.14, "RPBE": -0.08}, "barrier_of_the_host's_own_atom_eV": {"r²SCAN": 0.93, "PBEsol": 0.78, "RPBE": 0.89}, "vacancy's_formation_energy_with_no_guest_eV": {"PBEsol": 1.9, "RPBE": 1.42}, "log10_of_the_hop's_rate_per_s": {"100 °C": {"r²SCAN": 9.3, "PBEsol": 6.4, "RPBE": 8.4, "spread": 2.9}, "400 °C": {"r²SCAN": 11.1, "PBEsol": 9.5, "RPBE": 10.6, "spread": 1.6}}, "in_r²SCAN": {"with_no_vacancy": {"distance_from_the_site_Å": 0.1, "neighbours": {"W": {"count": 13, "shortest_Å": 2.72, "mean_Å": 3.05}}, "charge_e": 1.29, "volume_Å³": 13.6, "moment_μB": 0.0}, "at_the_start": {"neighbours": {"W": {"count": 12, "shortest_Å": 2.71, "mean_Å": 3.1}}, "charge_e": 1.27, "volume_Å³": 14.8, "moment_μB": 0.0, "atoms_near": "W -0.70 -2.60 -0.34; W 1.57 2.25 -0.29; W 1.92 -1.85 0.82; W -2.03 -0.91 1.75; W 0.17 1.42 -2.58; W 2.68 -0.04 -1.30; W -1.58 1.96 1.61; W -0.95 -1.06 -2.77; N -0.14 2.96 -1.29; W 2.60 0.86 1.77; W -0.15 0.10 3.30"}, "at_the_top": {"neighbours": {"W": {"count": 12, "shortest_Å": 2.75, "mean_Å": 3.16}}, "charge_e": 1.36, "volume_Å³": 15.2, "moment_μB": 0.0, "atoms_near": "W 1.86 1.98 -0.43; W -0.60 -2.73 -0.43; W -1.98 -1.18 1.68; W 1.98 -1.93 0.75; N 0.01 2.62 -1.36; W 0.37 1.19 -2.71; W -1.94 1.58 1.77; W -0.78 -1.25 -2.80; W -0.07 -0.07 3.17; W 2.83 -0.35 -1.51; N -2.67 1.79 -1.21; W 0.82 2.67 2.17"}, "moving_most_across_the_top": "W, 3.7 Å from the guest", "at_the_end": {"neighbours": {"N": {"count": 2, "shortest_Å": 2.1, "mean_Å": 2.13}, "W": {"count": 10, "shortest_Å": 2.8, "mean_Å": 3.12}}, "charge_e": 1.71, "volume_Å³": 13.6, "moment_μB": 0.0}, "jump_Å": 2.17, "neighbours_left_behind": 7, "other_atoms_that_moved_over_1_Å": [], "band": [[0.0, 0.0], [0.3, 0.07], [0.3, 0.2], [0.8, 0.02], [1.4, -0.19], [1.4, -0.11], [1.6, -0.53], [1.8, -0.84], [1.9, -0.89], [2.0, -0.7], [2.2, -0.3]], "band's_warnings": ["neb_end_point"], "moved_with_spin": false, "rise_in_the_cell's_pressure_from_start_to_top_GPa": 0.03, "estimated_change_at_a_relaxed_volume_eV": {"barrier": 0.0}}, "notes_on_the_results": {"doubts": ["Between its ends the band dips 0.6 eV below both, so the barrier isn't that of leaving the lowest state on the way."]}}], "run_times": ["r²SCAN relaxations and elastic bands in our DFT code, for a hop into a vacancy, 4 runs (107 atoms): 28 to 108 s each on one H200.", "searches for lower electronic states, and single points in r²SCAN, PBEsol and RPBE, in our DFT code, 7 runs (107 to 108 atoms): 32 to 92 s each on one H200.", "a search for paths on the learned potential PET-MAD-S 1.6, 4 runs (107 atoms): 34 to 466 s each on 4 vCPUs (AMD EPYC).", "r²SCAN relaxations and elastic bands in our DFT code, for a hop into a vacancy, 4 runs (107 atoms): 675 to 3,221 s each on 16 vCPUs (AMD EPYC, AMD EPYC 9755, Intel Xeon).", "searches for lower electronic states, and single points in r²SCAN, PBEsol and RPBE, in our DFT code, 4 runs (107 atoms): 102 to 116 s each on one H100.", "r²SCAN relaxations in our DFT code, of a guest on the host's site, 4 runs (108 atoms): 153 to 238 s each on 8 vCPUs (AMD EPYC).", "searches for lower electronic states, and single points in r²SCAN, PBEsol and RPBE, in our DFT code, 4 runs (108 atoms): 1,096 to 1,524 s each on 16 vCPUs (AMD EPYC 9755, Intel Xeon).", "r²SCAN relaxation of an element's crystal in our DFT code, 2 runs (1 to 2 atoms): 9 to 12 s each on 8 vCPUs (AMD EPYC).", "PBEsol relaxation of an element's crystal in our DFT code, 2 runs (1 to 2 atoms): 7 to 8 s each on 8 vCPUs (AMD EPYC).", "RPBE relaxation of an element's crystal in our DFT code, 2 runs (1 to 2 atoms): 8 to 9 s each on 8 vCPUs (AMD EPYC)."]}